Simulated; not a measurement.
{"step": "Rh(cyclo[C(CHCH3)CHCHCHCH])* → Rh* + cyclo[C(CHCH3)CHCHCHCH]*", "face": "Rh(111)", "about": "Part of a network of reactions for the thermal atomic layer deposition of Rh on itself. The slab was cut from the crystal at rev-vdW-DF2's lattice (a = 3.811 Å), and is 6.6 Å thick, with its lowest 50% of atoms held. In rev-vdW-DF2's tests of this slab with Cl, CO and an adatom, a finer k-mesh than the energies' moved an energy of adsorption by up to 0.01 eV (0.6%), a wider cell (where the site was the same) by 0.04 eV (2.1%), and more held layers by 0.06 eV (3.0%), where the percentages are of those energies' mean size. The clean slab has no moment in rev-vdW-DF2, but r²SCAN+rVV10 has a magnetic state that is 3 meV an atom lower, which isn't used.", "method": "Plane-wave PAW DFT in our DFT code. rev-vdW-DF2 made the structures and vibrations, from starts that learned potentials proposed, and r²SCAN+rVV10, optB88-vdW and RPBE are single points on those structures. optB88-vdW is close kin to rev-vdW-DF2, so their agreement shows little, and RPBE has no dispersion, so it binds large fragments too weakly. A star marks what is adsorbed. Each fragment is alone in its cell on a clean face, where a film that grows is crowded and rough. Energies are electronic, with no zero-point energy unless they say so. The slab is Rh64, with its lowest 32 atoms held, in a cell of 1.01 nm² by 25 Å, with a dipole correction. Its k-mesh is 2×2 shifted for structures and 3×3 shifted for energies, which are extrapolated from a Gaussian smearing of 0.2 eV. Each energy had a search for lower electronic states. rev-vdW-DF2's also tested for a magnet, and the other methods have spin only where it found one. Wavenumbers are with the slab held still, so by the reduced mass the stretch of a bond to one of its atoms is too low, by up to about half where that atom is much the lighter. Reactants and products are each at their lowest found, and apart, from runs that aren't among those timed here. Atoms count as bonded within 1.22 times the sum of their covalent radii plus 0.1 Å, and hollows of different stacking aren't told apart.", "search": "The learned potential PET-MAD began 32 scans, and refined the lowest, which it also tried at 24 other places. Another learned potential climbed from 32 copies of the lowest tops. DFT tried 1 of the lowest paths, and a lower one may exist. Moves between sites and conformers are taken to be faster than the step. One calculator jumped between all these structures, which is the likely cause of any warning on its trajectory's energy.", "known_errors": ["Against 15 barriers of small molecules on Ru, Rh, Ir and NiAl, derived from measurements (three are those of functionals that match molecular beams, one of them RPBE), the mean absolute error was 0.41 eV (46% of the mean size) in rev-vdW-DF2, 0.50 (55%) in r²SCAN+rVV10, 0.35 (39%) in optB88-vdW and 0.16 (18%) in RPBE. On average rev-vdW-DF2 put the 7 from the gas 0.56 eV (77%) too low, the 5 splittings on the surface 0.29 eV (31%) too low and the 3 recombinations 0.28 eV (22%) too high. In rev-vdW-DF2, 29 differences between them of over 0.2 eV (0.87 on average) were 58% off, and 86% had the right sign. So rev-vdW-DF2 missed our pass mark (0.2 eV and 25%, with differences under 50% off and 85% right in sign). RPBE met it. Trends between faces are barely tested. No measured case had a halogen, a precursor or a large ligand, or was on Mo or a silicide.", "In all 26 whole reactions that were checked against tabulated enthalpies (of metal halides, carbonyls and RuO₄), all four methods put the way from the gaseous precursor to the film too far uphill, by a mean 1.6 to 1.9 eV a molecule (47% to 57% of the mean size). Their spread doesn't show this error, and how it's shared among the steps is unknown.", "A random 162 steps were searched again on PET-MAD alone, about three times as hard and from another seed. In rev-vdW-DF2 its top was over 0.1 eV lower (about 14% of a typical barrier) in 24, and that much higher in 11. Only 10 of the lower ones were converged saddles that lead to the products, and those were at most 0.5 eV lower.", "As a test of the program alone, VASP made r²SCAN+rVV10 single points on the same structures for 1099 steps of smaller fragments without spin. Its barriers differed from our DFT code's by a mean 0.004 eV (0.6% of their mean size), and by at most 0.03."], "outcome": "The top is a saddle that was converged on DFT's forces, with a negative curvature along its mode. DFT relaxations from its two sides gave the structures before and after it. Those could stop at 0.05 eV/Å, so either may be a shelf and no true minimum.", "top_above_the_reactants_eV": {"rev-vdW-DF2": 0.33, "r²SCAN+rVV10": 0.34, "optB88-vdW": 0.29, "RPBE": 0.44, "range": "0.15 eV, 43% of their mean size (0.05 eV without RPBE)"}, "reaction_energy_eV": {"rev-vdW-DF2": -0.01, "r²SCAN+rVV10": 0.01, "optB88-vdW": -0.06, "RPBE": 0.03, "range": "0.09 eV, of values near zero (0.07 eV without RPBE)", "signs": "too near zero to tell"}, "rates": {"about": "By transition-state theory, at kT/h over the highest in free energy of the top and the two sides, with no tunnelling, diffusion or count of equivalent paths. Where two fragments meet, a constant is per site, and is to be multiplied by both coverages. The adsorbate's atoms vibrate harmonically on a rigid slab, with imaginary modes and those under 50 cm⁻¹ raised to that, which understates the entropy of what is loosely bound.", "°C": [200, 300, 400], "forward": {"rev-vdW-DF2_zero_point_change_to_the_top_eV": -0.02, "rev-vdW-DF2_prefactor_over_the_top_at_300_°C_per_s": "3.9e+12", "log10_rate_constant_per_s": {"rev-vdW-DF2": [9.3, 9.9, 10.3], "r²SCAN+rVV10": [9.1, 9.8, 10.2], "optB88-vdW": [9.7, 10.2, 10.6], "RPBE": [8.1, 8.9, 9.4], "range": [1.6, 1.3, 1.2], "range_without_RPBE": [0.6, 0.4, 0.4]}}, "backward": {"rev-vdW-DF2_zero_point_change_to_the_top_eV": -0.04, "rev-vdW-DF2_prefactor_over_the_top_at_300_°C_per_s": "2.1e+12", "log10_rate_constant_per_s": {"rev-vdW-DF2": [9.1, 9.7, 10.1], "r²SCAN+rVV10": [9.3, 9.8, 10.2], "optB88-vdW": [9.0, 9.6, 10.0], "RPBE": [8.4, 9.1, 9.6], "range": [0.9, 0.7, 0.6], "range_without_RPBE": [0.3, 0.2, 0.2]}}}, "in_rev-vdW-DF2": {"apart": {"Rh(cyclo[C(CHCH3)CHCHCHCH])*": "Rh to 3 Rh; C to 1 Rh (×5)", "Rh*": "Rh to 3 Rh", "cyclo[C(CHCH3)CHCHCHCH]*": "C to 1 Rh (×5)"}, "along_the_path": {"before": {"eV_against_the_top_on_the_structures_mesh": -0.27, "parting_Rh1–C6_Å": 2.02, "bonded": "Rh to 3 Rh; C to 1 Rh (×5)"}, "top": {"eV_against_the_top_on_the_structures_mesh": 0.0, "parting_Rh1–C6_Å": 2.57, "bonded": "Rh to 4 Rh; C to 1 Rh (×6)"}, "after": {"eV_against_the_top_on_the_structures_mesh": -0.25, "parting_Rh1–C6_Å": 3.51, "bonded": "Rh to 3 Rh; C to 1 Rh (×6)"}}, "at_the_top": {"bonds_to_the_slab_Å": {"Rh1–Rh(s)": [2.44, 2.44, 2.73, 3.02], "C6–Rh(s)": [2.13], "C8–Rh(s)": [2.52], "C9–Rh(s)": [2.11], "C11–Rh(s)": [2.21], "C13–Rh(s)": [2.21], "C15–Rh(s)": [2.13]}, "own_bonds_Å": {"C2–C6": 1.52, "Rh1–H7": 1.95, "C6–H7": 1.15, "C6–C8": 1.46, "C8–C9": 1.47, "C9–C11": 1.48, "C11–C13": 1.43, "C8–C15": 1.46, "C13–C15": 1.48}, "bader_charge_e": -0.22, "bader_charges_e": {"Rh1": 0.02, "C2": 0.03, "C6": -0.08, "C8": -0.06, "C9": -0.09, "C11": -0.09, "C13": -0.09, "C15": -0.09}, "work_function_eV": {"clean": 5.43, "with_it": 4.17}, "d_band_centre_of_the_bonded_atoms_when_clean_eV": -1.77, "largest_move_of_a_slab_atom_Å": 0.3, "wavenumbers_cm-1": "32i 69 105 109 116 183 197 209 250 308 329 379 426 447 583 597 628 753 760 767 809 854 869 914 949 960 978 1016 1030 1094 1118 1198 1228 1265 1298 1330 1345 1379 1408 1418 2428 2872 2928 3008 3044 3070 3081 3092", "structure_Å": "Rh1 0.00 0.00 1.94; C2 -3.24 0.90 3.06; H3 -4.17 1.18 2.53; H4 -3.33 1.26 4.10; H5 -3.18 -0.19 3.06; C6 -2.03 1.51 2.38; H7 -1.09 1.24 2.98; C8 -2.00 2.95 2.16; C9 -0.79 3.77 2.11; H10 0.13 3.43 2.59; C11 -1.21 5.18 2.19; H12 -0.56 5.96 2.60; C13 -2.64 5.23 2.20; H14 -3.23 6.05 2.62; C15 -3.16 3.84 2.15; H16 -4.11 3.58 2.61; Rh(s) -1.90 1.07 0.30; Rh(s) -0.64 -1.31 -0.02; Rh(s) 0.84 1.18 -0.02; Rh(s) 2.06 -1.18 0.07; Rh(s) -3.31 3.45 0.06; Rh(s) -0.54 3.46 0.04; Rh(s) -1.93 5.79 0.19"}}, "run_times": ["a search for a fragment's poses with the learned potential PET-MAD (80 atoms): 722 s on 16 vCPUs (AMD EPYC).", "a search for a step's saddles with the learned potential PET-MAD (80 atoms): 1,157 s on 16 vCPUs (AMD EPYC).", "rev-vdW-DF2 search for a saddle and its ends in our DFT code, with the learned potential PET-MAD choosing the steps (80 atoms): 1,310 s on 16 vCPUs (Intel Xeon).", "rev-vdW-DF2 relaxation of a slab in our DFT code (64 atoms): 27 s on 16 vCPUs (AMD EPYC).", "rev-vdW-DF2 single point on a slab in our DFT code, with a search for lower electronic states, 3 runs (64 to 80 atoms): 18 to 1,320 s each on 16 vCPUs (AMD EPYC, Intel Xeon).", "r²SCAN+rVV10 single point on a slab in our DFT code, with a search for lower electronic states, 2 runs (64 to 80 atoms): 101 to 176 s each on 16 vCPUs (AMD EPYC).", "optB88-vdW single point on a slab in our DFT code, with a search for lower electronic states, 2 runs (64 to 80 atoms): 40 to 41 s each on 16 vCPUs (AMD EPYC).", "RPBE single point on a slab in our DFT code, with a search for lower electronic states, 2 runs (64 to 80 atoms): 29 to 74 s each on 16 vCPUs (AMD EPYC).", "searches for saddles and their ends with a learned potential, and not DFT (80 atoms): 23 s on one shared H100.", "rev-vdW-DF2 force constants of an adsorbate by finite differences in our DFT code, 3 runs (80 atoms): 475 to 1,782 s each on 16 vCPUs (AMD EPYC, Intel Xeon)."]}